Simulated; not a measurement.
{"property": "core-level binding energies and their shifts (XPS)", "surface": "hydroxylated anatase TiO₂(001), with 4.7 terminal OH per nm²", "species": "MeSO3H (methanesulfonic acid), after a reaction on the surface. It is split into CH3O3S (bonded to the surface's Ti) and H (bonded to the surface's O). Within the adsorbate 1 O–H bond opened. Within the slab 1 Ti–O bond formed.", "structure_from": "r²SCAN+rVV10 in our DFT code relaxed it, after a search with a learned potential. That search was for the whole adsorbate and met this product on the way, so other products may lie lower, and the barrier to it wasn't calculated. In that functional it lies at -1.62 eV from the clean slab and the free adsorbate.", "series": ["Core levels of the products of the adsorption of MeSO3H on hydroxylated crystalline oxides, changing the oxide"], "slab": "The slab was cut from the bulk crystal, with 4 trilayers, of which the lowest 2 are held. Split water has opened every third row of its Ti–O–Ti bridges, at places that were sought with the learned potential PET-MAD and ranked in r²SCAN+rVV10. Its back has the same ending, which is held too. Here its cell has 16 H, 81 O, 36 Ti, C and S in all, on 1.28 nm², which makes 0.78 of the added species per nm². The spacing of the opened rows is this cell's, and the slab leaves out the real clean face's reconstruction. One OH in six gives no hydrogen bond.", "definition": "A binding energy is the energy that takes one electron out of that atom's core shell, with the other electrons relaxed and the nuclei held, as in the main line of an X-ray photoelectron spectrum (XPS). It counts from the clean face's vacuum level, with the substrate's own lines held where they are on the clean face, as spectra are aligned in practice. A measured spectrum counts from the sample's Fermi level, and so lies several eV lower, so it's the distances between the lines here, the substrate's included, that compare with one. A shift is this line less the other, so that a positive one is a higher binding energy. Its initial-state part is the change in the depth of the shell's Kohn–Sham level without a hole, and its final-state part is the rest, which is negative where the hole is better screened. Satellites, multiplets and vibrations are left out.", "method": "Plane-wave PAW DFT in VASP 6.6.1, in r²SCAN, HSE06 and PBEsol, all on that one structure, with a cutoff of 450 eV, real-space projectors, Gaussian smearing of 0.05 eV, a shifted 2×2 mesh, and the Coulomb kernel cut off across the vacuum. The PAW files are H, O, Ti_sv, C and S_GW. Each energy is the difference of two self-consistent total energies, with and without the hole (ΔSCF). The hole is spherical and has no spin, and the rest of the core is frozen. The runs have no spin. The electron leaves the slab. Our own classical correction turns the thin slab, with a hole in every cell, into a thick solid with one hole. It treats the hole as a charge in a layered dielectric (after Komsa and Pasquarello, Phys. Rev. Lett. 110, 095505, 2013), whose permittivity is the slab's own answer to a field in r²SCAN. With a hole the bands' fillings are held, with few or no empty bands, so VASP's warnings of too few bands and of their order are expected. The energy is minimised until a step gains under 3 meV, or for at most 16 steps (twice, if those still gain over 30), in PBEsol from the ground state's orbitals, and then in each other functional from the last one's. That aims at the state which grows out of the ground state, though where the hole pulls an empty level down, electrons can drift into it. HSE06 took one point of that mesh, plus r²SCAN's change from there to the whole mesh. Charges are Bader's, from critic2, and count the hole's own. They're only a rough guide to a shift, since a hole makes its atom's basin swell, and the border between two atoms of one element moves easily. So a species' gain of Bader electrons overstates what the hole draws from the slab, most of all where its atom is bonded to the surface. A bond here is a distance within about 0.4 Å of the sum of two covalent radii.", "scale": "The calculation gives only differences, so each functional is made to match one measured line of each element, which no shift depends on: O 1s at 539.9 eV in H2O gas (as given by Ozaki et al., 2016); S 2p3/2 at 170.2 eV in H2S gas (as given by Jolly, 1980); C 1s at 290.84 eV in CH4 gas (as given by Wang and Chong, 2025); Ti 2p3/2 at 453.8 eV from the Fermi level in titanium (as given by the X-Ray Data Booklet), with HSE06 made to match r²SCAN on TiCl4 gas instead. ", "known_errors": "Our lab check was on OH, water and small molecules on oxides, half of them on TiO₂. r²SCAN missed 14 measured shifts between two lines of one element in one sample by 0.30 eV on average, or 11% of their mean size (HSE06 by 0.31 eV and PBEsol by 0.29 eV), and by 1.1 at most, and had the right sign in 14 of the 14 of 0.2 eV or more. It missed 4 distances between lines of unlike elements by 0.34 eV on average, or 0.16% (HSE06 by 0.26 eV and PBEsol by 0.53 eV), and by 0.5 at most. That met our own marks. It had no case like this one, with such a species on this sort of substrate, so these values' errors may be larger. A transition metal's own line in a compound is less sure: r²SCAN missed 6 measured shifts of Ti, Cr, Fe and Co between gases by 0.45 eV on average, or 18% (HSE06 by 0.30 eV). The scale of Ti is set in a metallic crystal, and carries over to other materials less well. On such scales r²SCAN's binding energies of gases were off from measurements by -0.1 to +0.1 eV for Sn, -1.2 to -0.3 eV for Ti, -1.1 to -0.3 eV for Cr, +0.3 to +0.4 eV for Fe and +0.2 to +0.9 eV for Co (at most 0.3%), and no other element was tested. A distance between such a line and another element's has that error too, and shifts between like compounds should be surer. On the molecules by which we chose the PAW files, r²SCAN's shifts differed on average from those of all-electron PySCF, whose whole core relaxes, by 0.03 eV for O (2%; 8 molecules; 0.05 eV in the final-state part alone), 0.29 eV for S (6%; 6 molecules; 0.05 eV in the final-state part alone), 0.05 eV for C (1%; 10 molecules; 0.03 eV in the final-state part alone) and 0.09 eV for Ti (3%; 3 molecules; 0.10 eV in the final-state part alone). In tests on a few insulators and semiconductors, a line moved by 0.03 eV on average and 0.16 at most with the holes twice as far apart, at the same coverage (21 holes, in PBEsol); by 0.03 eV on average and 0.10 at most with a thicker slab (9 holes, in PBEsol); by 0.01 eV on average and 0.08 at most with a finer k-mesh (15 holes, in PBEsol); by 0.03 eV on average and 0.13 at most with a cutoff of 600 eV and exact projectors (9 holes, in r²SCAN). Between our thin slabs of one compound, the distance of the substrate's own lines from each other varies by up to about 0.4 eV (0.7 in SrTiO₃). No shift of a surface species from a free molecule was checked against measurements, and such a one also has the error of the face's vacuum level. The lines are for this coverage, and include the field of the species in the other cells. In three PBEsol tests outside metals, a quarter of the coverage moved a line by 0.14 to 0.37 eV, or 14 to 27% of the species' change to the vacuum level. A line also depends on its structure: bonds 0.02 Å shorter moved one molecule's Hf 4f by 0.22 eV.", "substrate": {"about": "Its own lines are of a hole on one atom near the clean slab's middle, which is only 5 Å under its outermost atoms, moved by their initial-state shifts to the mean of that element's atoms there.", "binding_energy_eV": {"Ti 2p3/2": {"r²SCAN": 463.5, "HSE06": 463.84, "PBEsol": 463.03}, "O 1s": {"r²SCAN": 535.65, "HSE06": 535.76, "PBEsol": 535.69}}, "standard_deviation_of_those_atoms'_levels_in_r²SCAN_eV": {"Ti": 0.06, "O": 0.12}, "electronic_permittivity_in_the_slab's_middle_in_r²SCAN": 5.7, "change_of_the_vacuum_level_from_the_clean_face's_in_r²SCAN_eV": -0.94}, "lines": [{"line": "O 1s", "atom": "O1", "which_is": "O in CH3O3S, bonded to S, and to Ti of the surface", "atoms_like_it_with_itself": 2, "bond_lengths_ang": {"S": [1.47], "surface Ti": [2.19]}, "height_over_the_clean_face's_outermost_heavy_atom_ang": 0.5, "binding_energy_eV": {"r²SCAN": 537.7, "HSE06": 537.76, "PBEsol": 537.67}, "shifts": [{"from": "the substrate's own line", "eV": {"r²SCAN": 2.05, "HSE06": 2.01, "PBEsol": 1.98}, "initial-state_part_in_r²SCAN_eV": 0.45, "final-state_part_in_r²SCAN_eV": 1.6}, {"from": "free MeSO3H's O bonded to S", "eV": {"r²SCAN": -0.74, "HSE06": -0.68, "PBEsol": -0.85}, "initial-state_part_in_r²SCAN_eV": 1.04, "final-state_part_in_r²SCAN_eV": -1.78}], "in_r²SCAN": {"bader_charge_without_and_with_the_hole_e": [-1.35, -0.77], "species'_gain_of_bader_electrons_with_the_hole": 0.19, "range_of_the_like_atoms'_initial-state_shifts_from_this_one_eV": [0.0, 0.16], "correction_for_the_hole's_images_already_included_eV": 2.69}}, {"line": "S 2p3/2", "atom": "S2", "which_is": "S in CH3O3S, bonded to 3 O and C", "atoms_like_it_with_itself": 1, "bond_lengths_ang": {"O": [1.45, 1.47, 1.48], "C": [1.76]}, "height_over_the_clean_face's_outermost_heavy_atom_ang": 1.2, "binding_energy_eV": {"r²SCAN": 174.2, "HSE06": 174.46, "PBEsol": 173.78}, "shifts": [{"from": "free MeSO3H's S bonded to 3 O and C", "eV": {"r²SCAN": -0.67, "HSE06": -0.61, "PBEsol": -0.77}, "initial-state_part_in_r²SCAN_eV": 0.92, "final-state_part_in_r²SCAN_eV": -1.59}], "in_r²SCAN": {"bader_charge_without_and_with_the_hole_e": [3.24, 2.4], "species'_gain_of_bader_electrons_with_the_hole": 0.19, "correction_for_the_hole's_images_already_included_eV": 2.77}}, {"line": "C 1s", "atom": "C3", "which_is": "C in CH3O3S, bonded to 3 H and S", "atoms_like_it_with_itself": 1, "bond_lengths_ang": {"H": [1.09, 1.09, 1.09], "S": [1.76]}, "height_over_the_clean_face's_outermost_heavy_atom_ang": 2.7, "binding_energy_eV": {"r²SCAN": 291.62, "HSE06": 291.75, "PBEsol": 291.52}, "shifts": [{"from": "free MeSO3H's C bonded to 3 H and S", "eV": {"r²SCAN": -0.52, "HSE06": -0.46, "PBEsol": -0.58}, "initial-state_part_in_r²SCAN_eV": 0.63, "final-state_part_in_r²SCAN_eV": -1.15}], "in_r²SCAN": {"bader_charge_without_and_with_the_hole_e": [-0.18, -1.19], "species'_gain_of_bader_electrons_with_the_hole": 0.15, "correction_for_the_hole's_images_already_included_eV": 3.0}}, {"line": "O 1s", "atom": "O4", "which_is": "O in CH3O3S, bonded to S", "atoms_like_it_with_itself": 1, "bond_lengths_ang": {"S": [1.45]}, "hydrogen_bonds": ["accepted from O, 1.63 Å from the H"], "height_over_the_clean_face's_outermost_heavy_atom_ang": 1.5, "binding_energy_eV": {"r²SCAN": 537.74, "HSE06": 537.79, "PBEsol": 537.72}, "shifts": [{"from": "the substrate's own line", "eV": {"r²SCAN": 2.09, "HSE06": 2.03, "PBEsol": 2.03}, "initial-state_part_in_r²SCAN_eV": 0.24, "final-state_part_in_r²SCAN_eV": 1.85}, {"from": "free MeSO3H's O bonded to S", "eV": {"r²SCAN": -0.7, "HSE06": -0.66, "PBEsol": -0.8}, "initial-state_part_in_r²SCAN_eV": 0.83, "final-state_part_in_r²SCAN_eV": -1.53}], "in_r²SCAN": {"bader_charge_without_and_with_the_hole_e": [-1.34, -0.75], "species'_gain_of_bader_electrons_with_the_hole": 0.17, "correction_for_the_hole's_images_already_included_eV": 2.79}}, {"line": "Ti 2p3/2", "atom": "Ti5", "which_is": "surface Ti bonded to 5 O, and to O of the species", "atoms_like_it_with_itself": 2, "bond_lengths_ang": {"O": [1.83, 1.89, 1.9, 1.97, 1.98], "species O": [2.19]}, "height_over_the_clean_face's_outermost_heavy_atom_ang": -1.6, "binding_energy_eV": {"r²SCAN": 463.59, "HSE06": 463.9, "PBEsol": 463.14}, "shifts": [{"from": "the substrate's own line", "eV": {"r²SCAN": 0.09, "HSE06": 0.06, "PBEsol": 0.1}, "initial-state_part_in_r²SCAN_eV": -0.05, "final-state_part_in_r²SCAN_eV": 0.14}], "in_r²SCAN": {"bader_charge_without_and_with_the_hole_e": [2.35, 2.15], "range_of_the_like_atoms'_initial-state_shifts_from_this_one_eV": [0.0, 0.19], "correction_for_the_hole's_images_already_included_eV": 2.33}}, {"line": "O 1s", "atom": "O6", "which_is": "surface O bonded to 2 H and Ti", "atoms_like_it_with_itself": 1, "bond_lengths_ang": {"H": [0.97, 1.0], "Ti": [2.08]}, "hydrogen_bonds": ["donated to O, 1.63 Å from the H"], "height_over_the_clean_face's_outermost_heavy_atom_ang": 0.4, "binding_energy_eV": {"r²SCAN": 539.26, "HSE06": 539.36, "PBEsol": 539.1}, "shifts": [{"from": "the substrate's own line", "eV": {"r²SCAN": 3.61, "HSE06": 3.61, "PBEsol": 3.41}, "initial-state_part_in_r²SCAN_eV": 1.26, "final-state_part_in_r²SCAN_eV": 2.35}], "in_r²SCAN": {"bader_charge_without_and_with_the_hole_e": [-1.31, -0.87], "correction_for_the_hole's_images_already_included_eV": 2.61}}, {"line": "O 1s", "atom": "O7", "which_is": "surface O bonded to H and 2 Ti", "atoms_like_it_with_itself": 1, "bond_lengths_ang": {"H": [0.97], "Ti": [1.95, 2.49]}, "height_over_the_clean_face's_outermost_heavy_atom_ang": -0.9, "binding_energy_eV": {"r²SCAN": 537.0, "HSE06": 537.07, "PBEsol": 536.9}, "shifts": [{"from": "the substrate's own line", "eV": {"r²SCAN": 1.35, "HSE06": 1.32, "PBEsol": 1.21}, "initial-state_part_in_r²SCAN_eV": 0.08, "final-state_part_in_r²SCAN_eV": 1.27}], "in_r²SCAN": {"bader_charge_without_and_with_the_hole_e": [-1.3, -0.82], "correction_for_the_hole's_images_already_included_eV": 2.39}}, {"line": "Ti 2p3/2", "atom": "Ti8", "which_is": "surface Ti bonded to 6 O", "atoms_like_it_with_itself": 1, "bond_lengths_ang": {"O": [1.71, 1.96, 1.96, 1.97, 2.08, 2.49]}, "height_over_the_clean_face's_outermost_heavy_atom_ang": -1.6, "binding_energy_eV": {"r²SCAN": 463.35, "HSE06": 463.6, "PBEsol": 462.88}, "shifts": [{"from": "the substrate's own line", "eV": {"r²SCAN": -0.15, "HSE06": -0.24, "PBEsol": -0.15}, "initial-state_part_in_r²SCAN_eV": -0.46, "final-state_part_in_r²SCAN_eV": 0.31}], "in_r²SCAN": {"bader_charge_without_and_with_the_hole_e": [2.29, 2.1], "correction_for_the_hole's_images_already_included_eV": 2.33}}], "agreement_of_the_functionals": {"shifts_whose_sign_they_agree_on": 9, "shifts_whose_sign_they_disagree_on": 0, "other_shifts_within_0.1_eV_of_zero_in_one_or_more": 1, "their_mean_span": "0.12 eV, or 10% of the shifts' mean size"}, "clean_face's_top_atoms'_binding_energies_in_r²SCAN_eV": ["O bonded to H and Ti, 0.1 Å deep: 536.17", "O bonded to H and Ti, 0.1 Å deep: 536.97", "Ti bonded to 5 O, 1.7 Å deep: 463.21", "O bonded to 2 Ti, 0.9 Å deep: 535.73", "O bonded to 3 Ti, 1.9 Å deep: 535.79", "O bonded to 3 Ti, 3.5 Å deep: 535.63"], "structure": {"about": "In Å, with z along the outward normal. The atoms with lines are numbered, and the rest of the species and the slab's nearest atoms follow.", "cell_ang": [[11.325, 0.0, 0.0], [0.0, 11.325, 0.0], [0.0, 0.0, 25.0]], "atoms": ["O1 0.00 0.00 0.00", "S2 -1.19 -0.53 0.67", "C3 -1.30 0.37 2.18", "O4 -1.13 -1.94 1.01", "Ti5 0.75 -0.14 -2.05", "O6 -2.57 -3.87 -0.03", "O7 -3.12 -6.05 -1.38", "Ti8 -2.96 -3.67 -2.07", "O -2.44 -0.17 -0.05", "H -2.19 0.05 2.70", "H -1.34 1.43 1.94", "H -0.41 0.15 2.76", "H -2.16 -4.72 0.14", "H -4.04 -5.99 -1.08", "H -2.02 -3.14 0.38", "O -3.00 -1.96 -1.90", "O 0.82 -1.91 -1.60", "O 0.94 1.70 -1.67", "O -1.09 -0.05 -2.51", "Ti -2.94 -7.79 -2.24", "O -2.98 -3.93 -4.01", "O -1.07 -3.96 -2.46", "O 0.79 -0.14 -4.02", "O -4.88 -3.97 -2.36", "O 2.68 -0.15 -2.48", "Ti -2.96 0.02 -2.05", "O -2.97 -9.49 -1.66", "O -4.87 -7.74 -2.53", "O -1.03 -7.60 -2.48", "Ti -1.07 -3.93 -4.42", "Ti -1.09 -0.11 -4.47", "Ti -4.86 -3.93 -4.43", "Ti 2.65 -0.11 -4.45", "O -2.94 -7.70 -4.10", "O -4.83 -0.03 -2.48", "Ti 0.83 -3.61 -2.04"]}, "run_times": ["the ground state of a slab in VASP, in PBEsol and then r²SCAN, with its answer to a field (135 atoms): 1,929 s on 16 vCPUs (Intel Xeon).", "the ground state of a slab in VASP, in PBEsol and then r²SCAN and then HSE06 (135 atoms): 6,122 s on 16 vCPUs (AMD EPYC).", "a core hole of a slab in VASP, in PBEsol and then r²SCAN, 8 runs (135 atoms): 758 to 1,229 s each on 16 vCPUs (AMD EPYC, Intel Xeon).", "a core hole of a slab in VASP, in PBEsol and then r²SCAN and then HSE06, 8 runs (135 atoms): 2,307 to 4,283 s each on 16 vCPUs (AMD EPYC)."]}